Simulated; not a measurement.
{"formula": "C18H16ClN2OP", "space_group": "P-1", "property": "electric field gradients and quadrupole couplings", "method": {"name": "r²SCAN+rVV10", "program": "dft", "known_error": "In our tests on 74 crystals, 83 quadrupole couplings of various elements lay typically 10% from the measured ones, and within 25% four times in five, though small ones can be far off."}, "notes": ["The gradients are for atoms at rest. Vzz is the tensor's principal value of largest size. A coupling is the size of eQVzz/h, for the isotope's tabulated quadrupole moment Q (Stone, IAEA, INDC(NDS)-0833, 2021). A site's number counts its element's sites in the structure's order.", "Our tests had no ²H, and no ¹⁴N in a molecule. Where water or a CH₃, NH₃ or NH₄ group turns, a measured coupling is an average, and can be far smaller.", "The remaining notes are on the crystal's structure and ground state.", "In a crystal of molecules, the gap in r²SCAN+rVV10 was typically 35 to 45% narrower than by G₀W₀ in our tests."], "caution": "Some of these results are doubtful; see the notes after them.", "structure": {"cell": {"a": 8.351, "b": 8.977, "c": 12.208, "alpha": 105.65, "beta": 101, "gamma": 107.52}, "sites": [["C", "2i", 0.0261, 0.1636, 0.2033], ["C", "2i", 0.0112, 0.2042, 0.015], ["C", "2i", 0.0707, 0.8314, 0.9009], ["C", "2i", 0.1503, 0.2431, 0.7328], ["C", "2i", 0.2045, 0.1941, 0.2241], ["C", "2i", 0.1892, 0.2341, 0.0348], ["C", "2i", 0.1879, 0.1669, 0.631], ["C", "2i", 0.224, 0.6917, 0.3522], ["C", "2i", 0.2268, 0.6162, 0.2371], ["C", "2i", 0.2392, 0.4129, 0.7952], ["C", "2i", 0.2867, 0.2299, 0.1398], ["C", "2i", 0.3028, 0.8626, 0.4053], ["C", "2i", 0.3149, 0.7144, 0.182], ["C", "2i", 0.3127, 0.2602, 0.5899], ["C", "2i", 0.3662, 0.5067, 0.7554], ["C", "2i", 0.3982, 0.888, 0.2442], ["C", "2i", 0.4017, 0.4299, 0.652], ["C", "2i", 0.4161, 0.8361, 0.748], ["H", "2i", 0.065, 0.7927, 0.0663], ["H", "2i", 0.037, 0.8646, 0.7309], ["H", "2i", 0.0513, 0.1701, 0.7635], ["H", "2i", 0.1197, 0.0338, 0.5835], ["H", "2i", 0.2098, 0.8547, 0.9182], ["H", "2i", 0.1623, 0.4827, 0.193], ["H", "2i", 0.2117, 0.474, 0.875], ["H", "2i", 0.2776, 0.1866, 0.3047], ["H", "2i", 0.2539, 0.2587, 0.9691], ["H", "2i", 0.3009, 0.9238, 0.4945], ["H", "2i", 0.3246, 0.662, 0.0936], ["H", "2i", 0.2727, 0.7966, 0.7278], ["H", "2i", 0.3439, 0.2001, 0.5114], ["H", "2i", 0.4431, 0.7974, 0.6629], ["H", "2i", 0.4979, 0.4987, 0.3787], ["H", "2i", 0.4975, 0.93, 0.1103], ["P", "2i", 0.483, 0.7252, 0.8416], ["O", "2i", 0.4459, 0.7723, 0.9586], ["N", "2i", 0.387, 0.96, 0.3525], ["N", "2i", 0.4936, 0.9868, 0.1937], ["Cl", "2i", 0.1245, 0.5729, 0.429]], "relaxed_in": "r²SCAN+rVV10", "starting_structure": "a measured one from the Crystallography Open Database"}, "values": {"sites": {"C1": {"Vzz_1e21_V_per_m2": 2.88, "asymmetry": 0.2}, "C2": {"Vzz_1e21_V_per_m2": 3.06, "asymmetry": 0.09}, "C3": {"Vzz_1e21_V_per_m2": 3.53, "asymmetry": 0.05}, "C4": {"Vzz_1e21_V_per_m2": 2.94, "asymmetry": 0.14}, "C5": {"Vzz_1e21_V_per_m2": 3.05, "asymmetry": 0.1}, "C6": {"Vzz_1e21_V_per_m2": 3.22, "asymmetry": 0.11}, "C7": {"Vzz_1e21_V_per_m2": 3.13, "asymmetry": 0.17}, "C8": {"Vzz_1e21_V_per_m2": 3.46, "asymmetry": 0.74}, "C9": {"Vzz_1e21_V_per_m2": 3.35, "asymmetry": 0.2}, "C10": {"Vzz_1e21_V_per_m2": 3.14, "asymmetry": 0.09}, "C11": {"Vzz_1e21_V_per_m2": 2.17, "asymmetry": 0.41}, "C12": {"Vzz_1e21_V_per_m2": 2.56, "asymmetry": 0.67}, "C13": {"Vzz_1e21_V_per_m2": 1.91, "asymmetry": 0.43}, "C14": {"Vzz_1e21_V_per_m2": 3.02, "asymmetry": 0.06}, "C15": {"Vzz_1e21_V_per_m2": 2.2, "asymmetry": 0.41}, "C16": {"Vzz_1e21_V_per_m2": 2.23, "asymmetry": 0.9}, "C17": {"Vzz_1e21_V_per_m2": 2.94, "asymmetry": 0.13}, "C18": {"Vzz_1e21_V_per_m2": 2.48, "asymmetry": 0.42}, "H1": {"Vzz_1e21_V_per_m2": 2.86, "asymmetry": 0.06, "isotope": "2H", "quadrupole_coupling_size_MHz": 0.197, "highest_NQR_line_MHz": 0.151}, "H2": {"Vzz_1e21_V_per_m2": 2.89, "asymmetry": 0.07, "isotope": "2H", "quadrupole_coupling_size_MHz": 0.2, "highest_NQR_line_MHz": 0.153}, "H3": {"Vzz_1e21_V_per_m2": 2.87, "asymmetry": 0.07, "isotope": "2H", "quadrupole_coupling_size_MHz": 0.198, "highest_NQR_line_MHz": 0.152}, "H4": {"Vzz_1e21_V_per_m2": 2.87, "asymmetry": 0.06, "isotope": "2H", "quadrupole_coupling_size_MHz": 0.198, "highest_NQR_line_MHz": 0.151}, "H5": {"Vzz_1e21_V_per_m2": 2.77, "asymmetry": 0.07, "isotope": "2H", "quadrupole_coupling_size_MHz": 0.192, "highest_NQR_line_MHz": 0.147}, "H6": {"Vzz_1e21_V_per_m2": 2.88, "asymmetry": 0.05, "isotope": "2H", "quadrupole_coupling_size_MHz": 0.199, "highest_NQR_line_MHz": 0.151}, "H7": {"Vzz_1e21_V_per_m2": 2.85, "asymmetry": 0.05, "isotope": "2H", "quadrupole_coupling_size_MHz": 0.197, "highest_NQR_line_MHz": 0.15}, "H8": {"Vzz_1e21_V_per_m2": 2.83, "asymmetry": 0.08, "isotope": "2H", "quadrupole_coupling_size_MHz": 0.195, "highest_NQR_line_MHz": 0.15}, "H9": {"Vzz_1e21_V_per_m2": 2.82, "asymmetry": 0.06, "isotope": "2H", "quadrupole_coupling_size_MHz": 0.195, "highest_NQR_line_MHz": 0.149}, "H10": {"Vzz_1e21_V_per_m2": 2.84, "asymmetry": 0.09, "isotope": "2H", "quadrupole_coupling_size_MHz": 0.196, "highest_NQR_line_MHz": 0.151}, "H11": {"Vzz_1e21_V_per_m2": 2.81, "asymmetry": 0.07, "isotope": "2H", "quadrupole_coupling_size_MHz": 0.195, "highest_NQR_line_MHz": 0.15}, "H12": {"Vzz_1e21_V_per_m2": 2.67, "asymmetry": 0.07, "isotope": "2H", "quadrupole_coupling_size_MHz": 0.184, "highest_NQR_line_MHz": 0.141}, "H13": {"Vzz_1e21_V_per_m2": 2.8, "asymmetry": 0.07, "isotope": "2H", "quadrupole_coupling_size_MHz": 0.193, "highest_NQR_line_MHz": 0.148}, "H14": {"Vzz_1e21_V_per_m2": 2.69, "asymmetry": 0.04, "isotope": "2H", "quadrupole_coupling_size_MHz": 0.186, "highest_NQR_line_MHz": 0.141}, "H15": {"Vzz_1e21_V_per_m2": 2.85, "asymmetry": 0.07, "isotope": "2H", "quadrupole_coupling_size_MHz": 0.197, "highest_NQR_line_MHz": 0.151}, "H16": {"Vzz_1e21_V_per_m2": 3.09, "asymmetry": 0.23, "isotope": "2H", "quadrupole_coupling_size_MHz": 0.213, "highest_NQR_line_MHz": 0.172}, "P": {"Vzz_1e21_V_per_m2": -0.79, "asymmetry": 0.43}, "O": {"Vzz_1e21_V_per_m2": 8.6, "asymmetry": 0.06, "isotope": "17O", "quadrupole_coupling_size_MHz": 5.33, "highest_NQR_line_MHz": 1.6}, "N1": {"Vzz_1e21_V_per_m2": -8.2, "asymmetry": 0.13, "isotope": "14N", "quadrupole_coupling_size_MHz": 4.05, "highest_NQR_line_MHz": 3.17}, "N2": {"Vzz_1e21_V_per_m2": -9.59, "asymmetry": 0.39, "isotope": "14N", "quadrupole_coupling_size_MHz": 4.74, "highest_NQR_line_MHz": 4.01}, "Cl": {"Vzz_1e21_V_per_m2": 34.9, "asymmetry": 0.07, "Vzz_axis": "towards a neighbouring C", "isotope": "35Cl", "quadrupole_coupling_size_MHz": 68.9, "highest_NQR_line_MHz": 34.5}}}, "ground_state": {"method": "r²SCAN+rVV10", "program": "dft", "energy_above_hull_meV_per_atom": 225, "magnetic_order": "none"}, "notes_on_the_results": {"notes": ["By Löwdin's projections, Cl's p orbital along the axis of Vzz holds 1.28 electrons, and the two across it 1.95 each on average. These counts move charge from anions to cations, so they compare only between sites with like neighbours, and to about 0.03 electron. In our tests such counts followed large changes of a gradient, but not always those of about 10%.", "Where the asymmetry is near 1, Vzz's sign and axis say little.", "The remaining notes are on the crystal's structure and ground state.", "Its volume ends 7% smaller than in the measured structure from which it began. The calculation leaves out thermal and zero-point expansion."]}, "run_times": {"this_property": ["r²SCAN+rVV10 single point with electric field gradients (78 atoms, 60 k-points): 22 s on 16 vCPUs (AMD EPYC).", "r²SCAN+rVV10 single point (78 atoms, 60 k-points): 42 s on 16 vCPUs (AMD EPYC).", "Together these used 17 vCPU-minutes."]}}